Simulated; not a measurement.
{"material": "amorphous Ta₅₈Y₃₇Hf₅ oxide", "family": "amorphous high-κ oxides", "design": {"base": "Ta", "second": "Hf", "second_percent": 5, "third": "Y", "third_percent": 37, "fourth": null, "fourth_percent": 0, "nitrogen": 0}, "nominal_atomic_percent": {"Hf": 1.61, "O": 67.79, "Ta": 18.68, "Y": 11.92}, "method": "One cell of this glass, which learned potentials quenched from the melt and DFT then relaxed. One cell's values scatter about the glass's. Springs kept the hot anions from pairing. So fast a quench leaves more disorder than a real glass has, and the composition may really crystallise or unmix. VASP then calculated the cells in r²SCAN+rVV10 at one k-point, without spin. A learned potential proposes how the ions follow a strain or a field, and directions in which it slides are pinned. That can leave one cell's modulus a fifth too high. The moduli are Voigt's averages, an upper bound. Neighbours are counted within 1.32 times the cation's usual distance to its three nearest anions, and their means are over the cations. The mean bond length averages each kind of bond's median. The formation energy is from the elements' crystals and molecules, with no correction. The electrons' responses are plain r²SCAN's. The spectrum is of independent electrons on a finer mesh, with the empty bands raised by HSE06's shift. Tauc's line is fitted where α is 30,000 to 200,000 per cm, and no gap is given where it ends well below the cells' lowest transitions. The index is at 633 nm, from ε∞ in a finite field, with that spectrum's dispersion.", "check_against_measurements": {"summary": "Against measurements on dense films and bulk glasses of oxides and oxynitrides, this method's mean error, and its root-mean-square error in a change, were: density 1% low and 5% (45 cases); Young's modulus 18% low and 21% (29 cases); index 1% high and 3% (34 cases); dielectric constant κ 3% low and 37% (76 cases); Tauc gap 13% low and 23% (31 cases, and 1 with no value). Over amorphous materials of all sorts, they were 1% high and 2% for 50 bond lengths, and 1% high and 13% for 53 coordination numbers. No formation energy or thermal conductivity was compared.", "properties": {"density": {"bar": "met", "least_change_taken_as_resolved": "12%"}, "Young's modulus": {"bar": "missed, with an error in a change of 21% (23% among films), against a bar of 11% and 64% for predicting no change", "least_change_taken_as_resolved": "26%"}, "refractive index": {"bar": "missed, with an error in a change of 4.1% among films, against a bar of 3.5% and 19% for predicting no change", "least_change_taken_as_resolved": "7%"}, "dielectric constant κ": {"bar": "missed, with an error in a change of 37% (45% among films), against a bar of 15% and 90% for predicting no change", "least_change_taken_as_resolved": "57%"}, "Tauc gap": {"bar": "missed, with an error in a change of 23%, against a bar of 9% and 39% for predicting no change", "least_change_taken_as_resolved": "26%"}, "mean bond length": {"bar": "missed, with an error in a change of 2.7% among films, against a bar of 2% and 22% for predicting no change", "least_change_taken_as_resolved": "4%"}, "mean coordination number": {"bar": "missed, with an error in a change of 13% (15% among films), against a bar of 10% and 69% for predicting no change", "least_change_taken_as_resolved": "17%"}}}, "atoms_in_the_cell": {"Hf": 1, "O": 70, "Ta": 20, "Y": 12}, "density_g_per_cm3": 6.841, "youngs_modulus_gpa": 69.436, "mean_coordination": 6.03, "mean_bond_length_angstrom": 2.115, "formation_energy_ev_per_atom": -3.325, "static_dielectric_constant": 17.158, "refractive_index": 2.017, "tauc_gap_ev": 4.892, "bulk_modulus_gpa": 56.464, "shear_modulus_gpa": 26.808, "electronic_dielectric_constant": 3.927, "hse06_gap_between_levels_at_gamma_ev": 4.875, "failures": [], "structure_from_the_learned_potential": {"cubic_cell_side_angstrom": 11.41, "positions_angstrom": {"Hf": [[5.354, 6.498, 4.902]], "O": [[0.435, 0.237, 7.52], [10.455, 9.226, 8.522], [10.962, 9.911, 6.001], [8.15, 10.736, 5.379], [8.852, 4.129, 2.811], [3.544, 7.622, 4.898], [3.483, 8.181, 9.254], [9.025, 8.059, 10.232], [2.359, 1.005, 9.188], [0.854, 11.14, 2.501], [1.199, 9.784, 9.584], [2.371, 3.283, 10.419], [3.672, 2.385, 3.926], [4.364, 5.522, 6.356], [3.998, 9.942, 3.062], [9.618, 6.753, 1.684], [0.72, 3.27, 3.551], [0.421, 7.984, 11.386], [2.174, 5.353, 8.142], [7.591, 8.812, 2.658], [8.02, 3.819, 10.597], [10.59, 9.286, 3.824], [0.584, 7.784, 7.119], [9.705, 5.956, 7.954], [3.795, 4.543, 1.739], [2.76, 10.851, 11.331], [6.615, 4.869, 1.282], [4.594, 1.411, 11.284], [6.597, 1.279, 9.643], [2.696, 2.082, 1.547], [6.018, 4.573, 4.127], [7.286, 6.189, 9.384], [3.596, 7.359, 0.979], [9.949, 0.628, 3.98], [1.847, 10.101, 4.904], [7.873, 10.503, 8.128], [7.457, 10.324, 10.781], [10.275, 2.944, 8.775], [6.669, 8.111, 7.884], [4.661, 5.566, 10.7], [1.04, 5.564, 1.942], [2.654, 10.162, 7.585], [5.279, 6.899, 2.884], [1.547, 2.969, 6.816], [9.923, 9.608, 1.27], [5.915, 11.109, 1.365], [7.459, 1.57, 6.808], [0.026, 4.893, 5.43], [9.939, 2.387, 5.887], [4.792, 1.736, 7.124], [7.734, 4.297, 7.801], [6.293, 8.316, 5.154], [7.406, 2.062, 4.076], [10.118, 11.113, 10.3], [0.897, 7.417, 4.613], [6.306, 7.309, 0.427], [0.691, 1.121, 11.375], [4.928, 9.495, 10.92], [5.748, 10.569, 6.644], [6.101, 2.461, 1.753], [1.043, 1.141, 5.079], [1.973, 6.0, 10.672], [2.767, 4.969, 4.249], [10.089, 5.441, 10.386], [1.647, 8.463, 2.24], [8.845, 8.059, 6.553], [4.713, 3.877, 8.906], [9.631, 7.034, 4.241], [6.925, 5.903, 6.12], [4.806, 11.033, 9.051]], "Ta": [[2.52, 1.436, 11.114], [3.171, 9.963, 9.534], [4.941, 5.956, 1.26], [0.703, 9.778, 7.629], [8.934, 9.848, 9.617], [7.061, 3.65, 2.896], [10.737, 8.048, 5.426], [3.09, 4.785, 9.602], [7.217, 9.35, 6.365], [0.179, 11.097, 4.164], [9.128, 4.296, 9.132], [6.142, 0.612, 7.812], [1.685, 6.951, 0.895], [2.6, 3.611, 3.05], [8.568, 1.185, 5.208], [9.357, 8.432, 2.534], [0.277, 3.017, 5.484], [5.811, 11.221, 10.881], [2.649, 8.867, 3.802], [7.899, 6.533, 7.578]], "Y": [[4.472, 1.045, 2.318], [8.259, 6.135, 0.087], [5.951, 3.247, 10.833], [10.675, 5.316, 3.241], [2.576, 1.02, 6.937], [11.083, 7.153, 9.42], [5.536, 7.589, 9.797], [11.357, 1.243, 9.334], [5.623, 8.967, 1.811], [0.415, 10.267, 0.485], [5.707, 3.918, 6.91], [2.131, 6.06, 6.039]]}}, "structure_relaxed_by_dft": {"cubic_cell_side_angstrom": 11.325, "positions_angstrom": {"Hf": [[5.192, 6.339, 4.846]], "O": [[0.481, 0.287, 7.341], [10.375, 9.203, 8.344], [10.758, 9.858, 5.939], [8.018, 10.665, 5.244], [8.819, 4.029, 2.758], [3.493, 7.62, 4.943], [3.428, 8.221, 9.284], [9.091, 7.907, 10.098], [2.378, 0.954, 9.164], [0.868, 10.941, 2.591], [1.104, 9.834, 9.417], [2.407, 3.298, 10.377], [3.75, 2.422, 3.901], [4.267, 5.36, 6.357], [3.881, 9.954, 3.145], [9.587, 6.653, 1.62], [0.826, 3.336, 3.552], [0.46, 8.019, 11.291], [2.095, 5.407, 8.122], [7.498, 8.662, 2.742], [8.012, 3.775, 10.43], [10.454, 9.188, 3.794], [0.612, 7.741, 7.045], [9.666, 5.922, 7.875], [3.842, 4.453, 1.576], [2.527, 10.795, 0.008], [6.61, 4.819, 1.192], [4.501, 1.247, 11.247], [6.636, 1.176, 9.673], [2.659, 2.07, 1.605], [6.0, 4.516, 4.053], [7.169, 6.208, 9.311], [3.569, 7.35, 1.026], [9.849, 0.653, 3.911], [1.741, 10.006, 5.138], [7.818, 10.483, 7.959], [7.136, 9.743, 10.403], [10.327, 2.857, 8.61], [6.63, 8.096, 7.776], [4.597, 5.743, 10.526], [1.111, 5.51, 1.947], [2.707, 10.151, 7.553], [5.206, 6.786, 2.85], [1.629, 3.02, 6.74], [9.737, 9.532, 1.258], [6.086, 11.002, 1.449], [7.383, 1.611, 6.764], [0.057, 4.898, 5.392], [9.85, 2.402, 5.798], [4.792, 1.694, 7.17], [7.74, 4.304, 7.723], [6.146, 8.204, 5.037], [7.264, 2.006, 4.0], [9.856, 10.996, 10.27], [0.903, 7.404, 4.577], [6.292, 7.318, 0.461], [0.577, 1.19, 11.293], [4.663, 9.565, 11.093], [5.65, 10.49, 6.544], [6.073, 2.402, 1.653], [1.071, 1.19, 4.987], [1.918, 5.979, 10.611], [3.009, 5.099, 4.11], [10.122, 5.35, 10.273], [1.6, 8.401, 2.299], [8.74, 7.974, 6.433], [4.717, 3.835, 8.921], [9.569, 6.915, 4.174], [6.772, 5.859, 6.096], [4.847, 10.851, 9.031]], "Ta": [[2.431, 1.477, 11.095], [3.101, 10.006, 9.566], [4.956, 5.941, 1.154], [0.793, 9.734, 7.445], [8.871, 9.674, 9.425], [7.019, 3.596, 2.813], [10.6, 7.973, 5.389], [3.094, 4.826, 9.538], [7.091, 9.248, 6.208], [0.111, 11.031, 4.225], [9.195, 4.224, 9.009], [6.156, 0.513, 7.797], [1.692, 6.954, 0.923], [2.691, 3.66, 2.998], [8.447, 1.198, 5.158], [9.253, 8.307, 2.514], [0.308, 3.007, 5.454], [5.842, 11.073, 10.903], [2.525, 8.834, 3.901], [7.82, 6.45, 7.523]], "Y": [[4.454, 0.973, 2.357], [8.236, 6.074, 0.006], [5.957, 3.132, 10.767], [10.625, 5.226, 3.169], [2.632, 1.045, 6.881], [11.138, 7.089, 9.329], [5.573, 7.825, 9.758], [11.225, 1.068, 9.239], [5.516, 8.885, 1.966], [0.314, 10.227, 0.534], [5.691, 3.83, 6.912], [2.086, 5.971, 5.994]]}}, "run_times": ["melt and quench on the learned potential PET-MAD-S 1.6 (with VASP's single points, to correct its pressure), 6 runs (99 to 103 atoms): 7,274 to 8,257 s each on 4 vCPUs (AMD EPYC).", "r²SCAN+rVV10 relaxation in VASP, 6 runs (99 to 103 atoms): 437 to 2,899 s each on 16 vCPUs (AMD EPYC).", "r²SCAN response to a field in VASP, 4 runs (99 to 103 atoms): 1,578 to 3,841 s each on 16 vCPUs (AMD EPYC).", "r²SCAN+rVV10 force constants in VASP, 4 runs (99 to 103 atoms): 483 to 991 s each on 16 vCPUs (AMD EPYC, Intel Xeon).", "r²SCAN+rVV10 elastic constants in VASP, 6 runs (99 to 103 atoms): 786 to 1,640 s each on 16 vCPUs (AMD EPYC, Intel Xeon).", "HSE06 levels in VASP, 4 runs (99 to 103 atoms): 339 to 499 s each on 16 vCPUs (AMD EPYC).", "r²SCAN optical spectrum in VASP, 4 runs (99 to 103 atoms): 886 to 1,890 s each on 16 vCPUs (AMD EPYC, Intel Xeon)."]}